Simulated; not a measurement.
{"formula": "CuFeAlO4", "space_group": "P4_122", "property": "orbital make-up of the electronic states", "method": {"name": "r²SCAN+U (U = 3 eV on Cu and 2.5 eV on Fe), with Löwdin's projections of the states", "program": "our DFT code", "known_error": "In our tests on eleven compounds of Cr to Ni, VASP's U, which acts on other orbitals than our DFT code's, gave the d states 1 to 9 points more of the valence edge, in one made the lowest empty state another band's, and moved the d states' centre up by up to 0.4 eV and the anion's p down by up to 0.6 in the five where those were compared, while another choice of orbitals often changes a share by 10 to 60% of itself."}, "notes": ["Our DFT code projects the states on free atoms' orbitals, made orthogonal by Löwdin's method, and our own script averages over energy, so counts and shares are approximate.", "A shell's centre is the mean energy of the middle 80% of its filled states, over all its element's atoms, and its marks are the means around their 10% and 90% points. Its count includes its share of the bonds, so a formally empty shell has one too.", "What a shell has below the lowest energy that is counted, as in the 2s bands of N, O and F, is left out, so its count can be short.", "Energies are from the valence-band top, and states are counted down to −12 eV. A shell may have gaps between its marks, so its centre is a mean and needn't be a level. Weight in a distant band can pull a mark far out, and the centre too.", "The U lowers the filled states of the shell that it acts on and raises the empty ones, so these figures depend on its size.", "The shares of the highest filled and the lowest empty state are means over any states that are degenerate with them. Those within 0.3 eV can differ, since a flatter band nearby can outweigh that state.", "The rest of the states lies in shells that aren't named, such as most elements' outer s, or in no orbital, as between the atoms. Most metals' empty p shells aren't projected on, so their neighbours' counts and shares take in part of that weight.", "The remaining notes are on the crystal's structure and ground state.", "In our tests on ten oxides and oxychlorides of divalent Cu, the gap in r²SCAN with a U missed measured ones by 0.4 eV on average, and was from 1.0 too narrow to 0.4 too wide.", "r²SCAN+U can choose the wrong magnetic order, or give one to a crystal that really has none.", "Where Cu is beyond divalent, the gap and the moments can be false: r²SCAN with a U gave both to LaCuO₃, whose films are paramagnetic metals (Wang et al., arXiv:2504.07369, 2025)."], "caution": "The crystal's structure or ground state is in some doubt; see the notes after the results.", "structure": {"cell": {"a": 5.991, "c": 7.772}, "sites": [["Cu", "4c", 0.2545, 0.2545, 0.375], ["Fe", "4a", 0, 0.2552, 0], ["Al", "4b", 0.5, 0.2559, 0], ["O", "8d", 0.0393, 0.2629, 0.7432], ["O", "8d", 0.2624, 0.469, 0.9933]], "relaxed_in": "r²SCAN+U (U = 3 eV on Cu and 2.5 eV on Fe)", "starting_structure": "a calculated one from the Open Quantum Materials Database"}, "values": {"filled_shells": {"Cu 3d": {"electrons_per_atom": 9.2, "centre_eV": -3.77, "lower_mark_eV": -5.9, "upper_mark_eV": -1.5}, "Fe 3d": {"electrons_per_atom": 5.6, "centre_eV": -6.04, "lower_mark_eV": -7.5, "upper_mark_eV": -2.3}, "Al 3p": {"electrons_per_atom": 0.6, "centre_eV": -4.63, "lower_mark_eV": -6.8, "upper_mark_eV": -2.3}, "O 2p": {"electrons_per_atom": 5.2, "centre_eV": -3.4, "lower_mark_eV": -6.3, "upper_mark_eV": -1.1}}, "shares_within_0.3_eV_of_the_valence_band_top_percent": {"O 2p": 73, "Fe 3d": 13, "Cu 3d": 11, "the rest": 2}, "shares_within_0.3_eV_of_the_conduction_band_bottom_percent": {"Cu 3d": 77, "O 2p": 18, "Fe 3d": 1, "Al 3p": 1, "the rest": 4}, "shares_of_the_highest_filled_state_percent": {"O 2p": 74, "Fe 3d": 14, "Cu 3d": 11, "the rest": 2}, "shares_of_the_lowest_empty_state_percent": {"Cu 3d": 84, "O 2p": 10, "Al 3p": 1, "Fe 3d": 1, "the rest": 5}, "other_spins_edge_below_the_valence_band_top_eV": 0.57, "other_spins_edge_above_the_conduction_band_bottom_eV": 1.07, "top_and_bottom_have_opposite_spins": false}, "ground_state": {"method": "r²SCAN+U", "program": "our DFT code", "energy_above_hull_meV_per_atom": 70, "magnetic_order": "ferrimagnetic", "kind_of_order_is_decided_in_this_method": false}, "notes_on_the_results": {"notes": ["The remaining notes are on the crystal's structure and ground state.", "The magnetic order is undecided, since the lowest states are too close to rank with confidence.", "The gap depends on the order: in r²SCAN+U and on the same k-points, another state, with opposed spins and no net moment, has a gap that is 0.39 eV wider.", "The electrons with a U may settle in several states, and this is the lowest that a search found in this cell."]}, "run_times": {"this_property": ["Our DFT code, r²SCAN+U single point with density of states (28 atoms, 100 k-points, 700-point k-mesh for the density of states, spin-polarised): 2.4 min on 16 vCPUs (AMD EPYC)."]}}